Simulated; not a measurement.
{"formula": "HgSbI", "space_group": "C2/m", "property": "refractive index and optical absorption", "method": {"name": "r²SCAN+rVV10 by independent particles, moved to HSE06's gap, without excitons, local fields, phonons or spin–orbit coupling", "program": "dft", "known_error": "In our tests on 54 crystals with direct gaps over 1.2 eV, it missed the refractive index measured below the gap by 3% on average, while Abbe numbers were about a quarter too high, and absorption near the edge was often only half the measured."}, "notes": ["The onsets share the error of HSE06's gap. In our tests on 150 semiconductors to which it gave 1 to 4 eV, HSE06 missed the measured gap by 0.3 eV on average, and was up to about 1 eV too narrow in ionic ones.", "Coordinates of k are in the reciprocal axes of the conventional cell."], "caution": "Some of these results are doubtful; see the notes after them.", "values": {"refractive_index_at_long_wavelengths": 3.03, "electronic_permittivity": 9.21, "refractive_index_at_589_nm": 3.66, "refractive_index_at_589_nm_by_polarisation": {"along a": 3.04, "along b": 3.77, "perpendicular to the ab plane": 4.1}, "birefringence_at_long_wavelengths": 0.678, "birefringence_at_589_nm": 1.061, "abbe_number": null, "onset_of_direct_absorption_at_1_per_μm_eV": 1.75, "onset_above_band_gap_eV": 0.44, "onset_of_direct_absorption_at_10_per_μm_eV": 2.07, "direct_absorption_at_589_nm_per_μm": 11, "efficiency_of_an_ideal_solar_cell_0.5_μm_thick_by_direct_absorption_percent": 19.5}, "structure": {"cell": {"a": 13.755, "b": 4.169, "c": 8.076, "beta": 114.31}, "sites": [["Hg", "4i", 0.1435, 0, 0.111], ["Sb", "4i", 0.1713, 0, 0.4616], ["I", "4i", 0.4027, 0, 0.1689]], "relaxed_in": "r²SCAN+rVV10", "starting_structure": "a calculated one from the Alexandria database"}, "ground_state": {"method": "r²SCAN+rVV10", "program": "dft", "energy_above_hull_meV_per_atom": 29, "magnetic_order": "none"}, "notes_on_the_results": {"notes": ["Every transition is moved up by 0.31 eV, which makes the least direct gap 1.74 eV, as in HSE06. The band gap in HSE06 is 1.31 eV, and without phonons nothing is absorbed between the two.", "The transition across r²SCAN+rVV10's least direct gap, at a point near k = (0.63, 0, 0.02), is allowed: its Kane energy 2|p|²/m is 1.37 eV, as a mean over polarisations.", "Some polarisation reaches 1 per μm at 1.74 eV, and at 1.95 eV all of them do, a spread of 0.21 eV. The first polarisation lies at 4° from c and the last along b, 90° apart.", "Up to 9 eV, the mean ε₂, smoothed by 0.1 eV, has a peak of 16 at 3.8 eV.", "Light of 589 nm lies above the direct gap, so the index there is the real part of a complex one, which we haven't tested and which can change fast with the wavelength. The mean index rises by 0.2216 from 656 to 486 nm, for an Abbe number of 12.0, which doesn't count, since the crystal absorbs at or near those wavelengths.", "Sunlight (AM1.5G) offers 35.6 mA/cm² above the band gap of 1.31 eV, of which a film 500 nm thick on a mirror, with no reflection at its front, absorbs 21.1 by direct transitions. With only the radiative loss of a perfect absorber with that gap, a film's efficiency would be 19.5%. With so indirect a gap a real film also absorbs with a phonon's help, as silicon does, and could be far more efficient.", "Local fields would lower the index and the absorption most for light polarised perpendicular to its chains. If p, d or f levels of Hg, Sb and I form a band edge, spin–orbit coupling mixes them, which can shrink the spread between polarisations.", "Spin–orbit coupling, which is left out, narrows the least direct gap by 0.12 eV, and may move the onsets by as much.", "The remaining notes are on the crystal's structure and ground state.", "At its size, the gap in r²SCAN+rVV10 is typically 20 to 40% too narrow, by our tests, and can be under half the real one."]}, "run_times": {"this_property": ["HSE06 single point with band energies (6 atoms, 80 k-points, bands at 3 k-points): 24 s on 16 vCPUs (Intel Xeon).", "r²SCAN+rVV10 single point with independent-particle optics (6 atoms, 96 k-points, 48-point k-mesh for the optics, 89 bands, k·p interpolation between the k-points): 76 s on 4 vCPUs (Intel Xeon).", "r²SCAN+rVV10 single point with independent-particle optics (6 atoms, 96 k-points, 1 k-point for the optics, 11 empty bands): 35 s on 4 vCPUs (Intel Xeon).", "Together these used 14 vCPU-minutes."]}}